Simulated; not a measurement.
{"formula": "MgZn3S4", "space_group": "I-42m", "property": "band gap under pressure", "method": {"name": "r²SCAN, from cells of slightly less and more volume with the shape and atoms relaxed, at 0 K", "program": "dft", "known_error": "In our tests of r²SCAN on nine mostly stiff crystals without moments, the gap's dE/d ln V was on average 1.0 eV from the measured one and its dE/dP 7 meV per GPa, though a soft crystal's error per GPa can be many times that."}, "notes": ["The remaining notes are on the crystal's structure and ground state.", "The gap in r²SCAN is typically 20 to 30% too narrow, by our tests."], "structure": {"cell": {"a": 5.459, "c": 10.907}, "sites": [["Mg", "2a", 0, 0, 0], ["Zn", "2b", 0, 0, 0.5], ["Zn", "4d", 0, 0.5, 0.25], ["S", "8i", 0.2423, 0.2423, 0.3718]], "relaxed_in": "r²SCAN", "starting_structure": "a calculated one from the Alexandria database"}, "values": {"gap_slope_with_pressure_meV_per_GPa": 63.3, "gap_slope_with_log_volume_eV": -4.65, "least_direct_gap_slope_with_log_volume_eV": -4.65, "hydrostatic_bulk_modulus_GPa": 73.4}, "ground_state": {"method": "r²SCAN", "program": "dft", "energy_above_hull_meV_per_atom": 17, "band_gap_eV": 3.0, "magnetic_order": "none"}, "notes_on_the_results": {"notes": ["With 2% less and more volume (steps of 0.02 in ln V), and the shape and atoms relaxed, the pressure changes by +1.53 and −1.41 GPa, which is a bulk modulus of 73.4 GPa. Each 1% of volume changes a by 0.34% and c by 0.33%.", "The r²SCAN gap changes by +93 meV when squeezed and by −93 meV when stretched, so dE/d ln V is −4.65 eV and dE/dP is 63.3 meV per GPa.", "The gap stays direct, so the least direct gap has nearly the same slope."]}, "run_times": {"this_property": ["r²SCAN relaxation in a fixed cell, 5 runs (8 atoms, 245 k-points): from 14 s (1 step) to 23 s (2 steps) on 4 vCPUs (AMD EPYC), summing to 92 s.", "r²SCAN single point with band energies, 3 runs (8 atoms, 75 k-points, bands at 40 k-points): 9 to 10 s each on 4 vCPUs (AMD EPYC), summing to 29 s.", "Together these used 8.1 vCPU-minutes."]}}